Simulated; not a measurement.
{"formula": "Li2CO3", "space_group": "C2/c", "property": "relaxed structure and ground state", "method": {"name": "r²SCAN+D4", "program": "dft", "in_general": "The crystal is relaxed with density functional theory in a plane-wave PAW code, using r²SCAN+D4, with spin. That is r²SCAN, a meta-GGA functional, with the D4 correction for dispersion forces. DFT starts from a learned potential's guess (PET-MAD or PET-OMat) where that lies near the starting structure, and from the starting structure too where the guess goes far. A few collinear magnetic orders are tried wherever a moment survives, and the relaxation keeps the starting symmetry unless such an order lowers it. All this is at 0 K, for perfectly ordered crystals, without zero-point energy, spin–orbit coupling or a Hubbard U. D4 adds an attraction between pairs of atoms, whose strength goes by their elements, their numbers of neighbours and their estimated charges, and a term for triples. For many elements the pairs' strength can change abruptly with the number of neighbours, which put steps of up to 40 meV per atom in the energies of their measured crystals as we scaled the cells. Such steps turned up with Be, Na, Mg, K, Ca, Cr, Mn, Fe, Co, Ni, Rb, Sr, Tc, Ru, Pd, In, Sn, Cs, Ba, Eu, Re, Os, Tl and Pb, though seldom with some of them. Smaller ones, of up to about 7 meV per atom, also turned up with some of the other elements, most often Mo and W."}, "structure": {"cell": {"a": 8.316, "b": 4.965, "c": 6.079, "beta": 114.34}, "sites": [["Li", "8f", 0.1963, 0.0538, 0.3347], ["C", "4e", 0, 0.5669, 0.25], ["O", "4e", 0, 0.8232, 0.25], ["O", "8f", 0.1467, 0.436, 0.3132]], "relaxed_in": "r²SCAN+D4", "starting_structure": "a measured one from the Crystallography Open Database", "before_relaxation": {"space_group": "C2/c", "cell": {"a": 8.353, "b": 4.974, "c": 6.189, "beta": 114.68}, "sites": [["Li", "8f", 0.1955, 0.0557, 0.3312], ["C", "4e", 0, 0.5676, 0.25], ["O", "4e", 0, 0.8231, 0.25], ["O", "8f", 0.1468, 0.4366, 0.3136]]}}, "values": {"volume_Å3_per_atom": 9.53, "density_g_per_cm3": 2.15, "formation_energy_eV_per_atom": -2.046, "band_gap_eV": 5.83, "least_direct_gap_eV": 5.95, "magnetic_order": "none"}, "measured": ["Measured at an unlisted temperature: a = 8.353 Å, b = 4.974 Å, c = 6.189 Å and β = 114.68° (Idemoto et al., Journal of Physics and Chemistry of Solids, 1998; COD 9009642). The relaxed volume is 2.1% smaller. In the measured cell, the relaxed fractional coordinates put every atom within 0.03 Å of its measured place."], "notes_on_the_results": {"notes": ["Relaxed Li₂CO₃: space group C2/c, 12 atoms in the primitive cell, 9.53 Å³ per atom, 2.15 g/cm³", "Neighbours: Li has 4 O at 1.88 to 2.00 Å [LiO₄ tetrahedron, angles 94 to 116°]. C has 3 O (1 at 1.27 and 2 at 1.29 Å). O1 has 1 C at 1.27 Å and 2 Li at 1.88 Å. O2 has 1 C at 1.29 Å and 3 Li (1 at 1.93, 1 at 1.95 and 1 at 2.00 Å). The shortest Li–Li distance is 2.67 Å.", "Formation energy: −2.046 eV per atom, from bcc Li (space group Im-3m), graphite (space group P6_3/mmc) and O₂ molecules.", "Magnetism: no moments survive from a start with parallel spins.", "Band gap (r²SCAN+D4): 5.83 eV, indirect, from a point near k = (0, 0.66, 0) to a point near k = (0.16, 0, −0.05). The least direct gap is 5.95 eV, at a point near k = (0.22, 0, −0.11). Here k is in the reciprocal axes of the conventional cell."]}, "run_times": {"this_calculation": ["r²SCAN+D4 single point, 2 runs (12 atoms): 6 s (320 k-points) and 10 s (72 k-points, spin-polarised) on 4 vCPUs (AMD EPYC).", "r²SCAN+D4 relaxation (12 atoms, 72 k-points, 4 steps): 8 s on 4 vCPUs (AMD EPYC).", "r²SCAN+D4 single point with band energies (12 atoms, 72 k-points, bands at 169 k-points): 3 s on 16 vCPUs (AMD EPYC).", "r²SCAN+D4 single point with band energies (12 atoms, 72 k-points, bands at 25 k-points): 3 s on 4 vCPUs (AMD EPYC).", "Together these used 2.6 vCPU-minutes."]}}